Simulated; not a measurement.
{"formula": "Cs2LiGeCl5", "space_group": "Cmc2_1", "property": "orbital make-up of the electronic states", "method": {"name": "r²SCAN+rVV10, with Löwdin's projections of the states", "program": "our DFT code", "known_error": "In our tests on 61 crystals, our DFT code and VASP agreed within 0.05 eV on a centre and 1 point on a share nine times in ten, but another choice of orbitals often changes a share by 10 to 60% of itself, and typically moves a centre by 0.1 eV, or by 0.3 for an early metal's d and 0.7 for a metal's p."}, "notes": ["Our DFT code projects the states on free atoms' orbitals, made orthogonal by Löwdin's method, and our own script averages over energy, so counts and shares are approximate.", "A shell's centre is the mean energy of the middle 80% of its filled states, over all its element's atoms, and its marks are the means around their 10% and 90% points. Its count includes its share of the bonds, so a formally empty shell has one too.", "Energies are from the valence-band top, and states are counted down to −17 eV. A shell may have gaps between its marks, so its centre is a mean and needn't be a level. Weight in a distant band can pull a mark far out, and the centre too.", "The shares of the highest filled and the lowest empty state are means over any states that are degenerate with them. Those within 0.3 eV can differ, since a flatter band nearby can outweigh that state.", "The rest of the states lies in shells that aren't named, such as most elements' outer s, or in no orbital, as between the atoms. Most metals' empty p shells aren't projected on, so their neighbours' counts and shares take in part of that weight.", "The empty d shell of Cs isn't projected on, so the other atoms' shares take in part of that weight.", "These states are calculated without spin–orbit coupling, which would split Cs 5p.", "The remaining notes are on the crystal's structure and ground state.", "The gap of a halide in r²SCAN+rVV10 is typically 25 to 35% too narrow, by our tests."], "structure": {"cell": {"a": 4.143, "b": 19.417, "c": 13.486}, "sites": [["Cs", "4a", 0, 0.1009, 0], ["Cs", "4a", 0, 0.1302, 0.3912], ["Li", "4a", 0, 0.4344, 0.2252], ["Ge", "4a", 0, 0.213, 0.6725], ["Cl", "4a", 0, 0.06, 0.6374], ["Cl", "4a", 0, 0.2754, 0.0446], ["Cl", "4a", 0, 0.3109, 0.3045], ["Cl", "4a", 0, 0.3355, 0.6926], ["Cl", "4a", 0, 0.4975, 0.3679]], "relaxed_in": "r²SCAN+rVV10", "starting_structure": "a calculated one from the Alexandria database"}, "values": {"filled_shells": {"Cs 5p": {"electrons_per_atom": 6.0, "centre_eV": -6.71, "lower_mark_eV": -7.1, "upper_mark_eV": -6.2}, "Ge 4s": {"electrons_per_atom": 1.9, "centre_eV": -5.49, "lower_mark_eV": -8.8, "upper_mark_eV": -0.1}, "Ge 4p": {"electrons_per_atom": 1.5, "centre_eV": null, "lower_mark_eV": null, "upper_mark_eV": -2.5}, "Cl 3p": {"electrons_per_atom": 5.6, "centre_eV": -1.83, "lower_mark_eV": -3.5, "upper_mark_eV": -0.8}}, "shares_within_0.3_eV_of_the_valence_band_top_percent": {"Cl 3p": 71, "Ge 4s": 26, "Ge 4p": 2, "the rest": 2}, "shares_within_0.3_eV_of_the_conduction_band_bottom_percent": {"Ge 4p": 76, "Cl 3p": 11, "the rest": 13}, "shares_of_the_highest_filled_state_percent": {"Cl 3p": 70, "Ge 4s": 27, "Ge 4p": 2, "the rest": 1}, "shares_of_the_lowest_empty_state_percent": {"Ge 4p": 76, "Cl 3p": 9, "the rest": 15}}, "ground_state": {"method": "r²SCAN+rVV10", "program": "our DFT code", "energy_above_hull_meV_per_atom": 61, "magnetic_order": "none"}, "notes_on_the_results": {"notes": ["Part of Ge 4p lies far down, among the s bands, which pull its lower mark down to −14.5 eV, and can pull its centre too, which comes out at −4.55 eV, so neither is given as a value.", "The highest energy at which Cs 5p holds most of the states is −6.26 eV, and the next band begins 2.65 eV above that."]}, "run_times": {"this_property": ["Our DFT code, r²SCAN+rVV10 single point with density of states (18 atoms, 108 k-points, 980-point k-mesh for the density of states): 2.9 min on 16 vCPUs (Intel Xeon)."]}}